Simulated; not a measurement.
{"formula": "C14H18N2O5Zn", "space_group": "C2/c", "property": "electric field gradients and quadrupole couplings", "method": {"name": "r²SCAN+rVV10", "program": "dft", "known_error": "In our tests on 74 crystals, 83 quadrupole couplings of various elements lay typically 10% from the measured ones, and within 25% four times in five, though small ones can be far off."}, "notes": ["The gradients are for atoms at rest. Vzz is the tensor's principal value of largest size. A coupling is the size of eQVzz/h, for the isotope's tabulated quadrupole moment Q (Stone, IAEA, INDC(NDS)-0833, 2021). A site's number counts its element's sites in the structure's order.", "Our tests had no ²H, and no ¹⁴N in a molecule. Where water or a CH₃, NH₃ or NH₄ group turns, a measured coupling is an average, and can be far smaller.", "The remaining notes are on the crystal's structure and ground state.", "The gap in r²SCAN+rVV10 is typically 20 to 30% too narrow, by our tests."], "caution": "Some of these results are doubtful; see the notes after them.", "values": {"sites": {"N": {"Vzz_1e21_V_per_m2": -7.93, "asymmetry": 0.05, "Vzz_axis": "along c", "isotope": "14N", "quadrupole_coupling_size_MHz": 3.92, "highest_NQR_line_MHz": 2.99}, "H1": {"Vzz_1e21_V_per_m2": 2.88, "asymmetry": 0.05, "isotope": "2H", "quadrupole_coupling_size_MHz": 0.199, "highest_NQR_line_MHz": 0.152}, "H2": {"Vzz_1e21_V_per_m2": 3.03, "asymmetry": 0.15, "isotope": "2H", "quadrupole_coupling_size_MHz": 0.209, "highest_NQR_line_MHz": 0.165}, "H3": {"Vzz_1e21_V_per_m2": 2.73, "asymmetry": 0.02, "isotope": "2H", "quadrupole_coupling_size_MHz": 0.189, "highest_NQR_line_MHz": 0.143}, "H4": {"Vzz_1e21_V_per_m2": 2.74, "asymmetry": 0.03, "isotope": "2H", "quadrupole_coupling_size_MHz": 0.189, "highest_NQR_line_MHz": 0.143}, "H5": {"Vzz_1e21_V_per_m2": 2.74, "asymmetry": 0.05, "isotope": "2H", "quadrupole_coupling_size_MHz": 0.189, "highest_NQR_line_MHz": 0.144}, "H6": {"Vzz_1e21_V_per_m2": 2.65, "asymmetry": 0.06, "isotope": "2H", "quadrupole_coupling_size_MHz": 0.183, "highest_NQR_line_MHz": 0.14}, "H7": {"Vzz_1e21_V_per_m2": 2.72, "asymmetry": 0.06, "isotope": "2H", "quadrupole_coupling_size_MHz": 0.188, "highest_NQR_line_MHz": 0.144}, "H8": {"Vzz_1e21_V_per_m2": 2.73, "asymmetry": 0.06, "isotope": "2H", "quadrupole_coupling_size_MHz": 0.189, "highest_NQR_line_MHz": 0.145}, "H9": {"Vzz_1e21_V_per_m2": 2.94, "asymmetry": 0.04, "isotope": "2H", "quadrupole_coupling_size_MHz": 0.203, "highest_NQR_line_MHz": 0.154}, "Zn": {"Vzz_1e21_V_per_m2": 2.79, "asymmetry": 0.04, "isotope": "67Zn", "quadrupole_coupling_size_MHz": 8.24, "highest_NQR_line_MHz": 2.47}, "C1": {"Vzz_1e21_V_per_m2": 2.71, "asymmetry": 0.43}, "C2": {"Vzz_1e21_V_per_m2": 3.06, "asymmetry": 0.14}, "C3": {"Vzz_1e21_V_per_m2": 2.64, "asymmetry": 0.43}, "C4": {"Vzz_1e21_V_per_m2": 2.37, "asymmetry": 0.39}, "C5": {"Vzz_1e21_V_per_m2": 2.59, "asymmetry": 0.53}, "C6": {"Vzz_1e21_V_per_m2": 3.15, "asymmetry": 0.08}, "C7": {"Vzz_1e21_V_per_m2": 3.66, "asymmetry": 0.33}, "O1": {"Vzz_1e21_V_per_m2": -14.2, "asymmetry": 0.5, "isotope": "17O", "quadrupole_coupling_size_MHz": 8.8, "highest_NQR_line_MHz": 2.53}, "O2": {"Vzz_1e21_V_per_m2": -10.6, "asymmetry": 0.93, "isotope": "17O", "quadrupole_coupling_size_MHz": 6.54, "highest_NQR_line_MHz": 1.75}, "O3": {"Vzz_1e21_V_per_m2": -13.1, "asymmetry": 0.47, "isotope": "17O", "quadrupole_coupling_size_MHz": 8.12, "highest_NQR_line_MHz": 2.34}}}, "structure": {"cell": {"a": 10.866, "b": 18.55, "c": 7.061, "beta": 117.09}, "sites": [["N", "8f", -0.0003, 0.1503, 0.0661], ["H", "8f", 0.0389, 0.3683, 0.5084], ["H", "8f", 0.0738, 0.2849, 0.8539], ["H", "8f", 0.0839, 0.0468, 0.1391], ["H", "8f", 0.0969, 0.0501, 0.4786], ["H", "8f", 0.1161, 0.2445, 0.4932], ["H", "8f", 0.1313, 0.2401, 0.1708], ["H", "8f", 0.2146, 0.1649, 0.5708], ["H", "8f", 0.2141, 0.1561, 0.2381], ["H", "8f", 0.2279, 0.4541, 0.5598], ["Zn", "4e", 0, 0.855, 0.25], ["C", "8f", 0.0031, 0.9241, 0.861], ["C", "8f", 0.0226, 0.4261, 0.5057], ["C", "8f", 0.1066, 0.4519, 0.0294], ["C", "8f", 0.1221, 0.1892, 0.4447], ["C", "8f", 0.1252, 0.1863, 0.2278], ["C", "8f", 0.1279, 0.4738, 0.5346], ["C", "8f", 0.2219, 0.4003, 0.0679], ["O", "4e", 0, 0.7462, 0.25], ["O", "8f", 0.1568, 0.0732, 0.8565], ["O", "8f", 0.1977, 0.3345, 0.0326]], "relaxed_in": "r²SCAN+rVV10", "starting_structure": "a measured one from the Crystallography Open Database"}, "ground_state": {"method": "r²SCAN+rVV10", "program": "dft", "energy_above_hull_meV_per_atom": 146, "magnetic_order": "none"}, "notes_on_the_results": {"notes": ["Among the atoms of N, Vzz lies along 2 different directions.", "By Löwdin's projections, N's p orbital along the axis of Vzz holds 1.63 electrons, and the two across it 1.15 each on average. These counts move charge from anions to cations, so they compare only between sites with like neighbours, and to about 0.03 electron. In our tests such counts followed large changes of a gradient, but not always those of about 10%.", "Where the asymmetry is near 1, Vzz's sign and axis say little."]}, "run_times": {"this_property": ["r²SCAN+rVV10 single point with electric field gradients (80 atoms, 60 k-points): 28 s on 16 vCPUs (AMD EPYC).", "r²SCAN+rVV10 single point (80 atoms, 60 k-points): 45 s on 16 vCPUs (AMD EPYC).", "Together these used 19 vCPU-minutes."]}}